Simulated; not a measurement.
{"formula": "NaLi2RhH6", "space_group": "P-3m1", "property": "electric field gradients and quadrupole couplings", "method": {"name": "r²SCAN", "program": "dft", "known_error": "In our tests on 74 crystals, 83 quadrupole couplings of various elements lay typically 10% from the measured ones, and within 25% four times in five, though small ones can be far off."}, "notes": ["The gradients are for atoms at rest. Vzz is the tensor's principal value of largest size. A coupling is the size of eQVzz/h, for the isotope's tabulated quadrupole moment Q (Stone, IAEA, INDC(NDS)-0833, 2021).", "Our tests had no ²H.", "The remaining notes are on the crystal's structure and ground state.", "The gap in r²SCAN is typically 20 to 30% too narrow, by our tests."], "values": {"sites": {"Na": {"Vzz_1e21_V_per_m2": -3.12, "asymmetry": 0.0, "Vzz_axis": "along c", "isotope": "23Na", "quadrupole_coupling_size_MHz": 7.84, "highest_NQR_line_MHz": 3.92}, "Li": {"Vzz_1e21_V_per_m2": 0.186, "asymmetry": 0.0, "isotope": "7Li", "quadrupole_coupling_size_MHz": 0.18, "highest_NQR_line_MHz": 0.09}, "Rh": {"Vzz_1e21_V_per_m2": 4.67, "asymmetry": 0.0}, "H": {"Vzz_1e21_V_per_m2": 1.03, "asymmetry": 0.32, "isotope": "2H", "quadrupole_coupling_size_MHz": 0.071, "highest_NQR_line_MHz": 0.059}}}, "structure": {"cell": {"a": 4.826, "c": 5.748}, "sites": [["Na", "1a", 0, 0, 0], ["Li", "2d", "1/3", "2/3", 0.4475], ["Rh", "1b", 0, 0, 0.5], ["H", "6i", 0.1589, 0.8411, 0.6699]], "relaxed_in": "r²SCAN", "starting_structure": "a calculated one from the Alexandria database"}, "ground_state": {"method": "r²SCAN", "program": "dft", "energy_above_hull_meV_per_atom": 31, "magnetic_order": "none"}, "run_times": {"this_property": ["r²SCAN single point with electric field gradients (10 atoms, 448 k-points): 10 s on 4 vCPUs (Intel Xeon)."]}}